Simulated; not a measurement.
{"series": "N on the Si site of Si₀.₇₅Ge₀.₂₅ in a stack of SiO₂ on strained Si₀.₇₅Ge₀.₂₅(001), by its depth at interface 2, strained Si₀.₇₅Ge₀.₂₅(001) under SiO₂", "what_changes": "its depth, and with it the local bonds and strain, and the potential of any built-in field, which in a glass is an accident of this small cell", "about": "These values are gathered from the members' own records, and the series may have further members that aren't given here. A pair of members is compared in the methods that have both. The methods disagree on it if two put it in opposite orders, each by more than any stated margin, and it's otherwise too close to tell if one is within that margin. Signs are counted likewise. A percentage is null where the mean size is within the margin. Agreement between methods doesn't show that they're right.", "quantities": [{"quantity": "the level +1/0, in eV over the valence edge of Si₀.₇₅Ge₀.₂₅", "methods_and_checks": ["Plane-wave PAW DFT, with waves that fade out about a cutoff of 510 eV and end at 561, the one k-point (¼, ¼, ¼) and 0.01 eV of Gaussian smearing. The meta-GGA r²SCAN and the screened hybrid HSE06 each relaxed all the atoms, at a fixed lattice. Each cell is a periodic stack of 200 to 350 atoms or so, and a charge's images are corrected for in a model of layered dielectrics. Each charge has the lowest form that a search found near that site with the charge kept at the defect. Where a level lies outside the stack's gap, one of its charges is only metastable, and may lie several eV over a form that gives its carrier to the bands. A layer's band edges are calculated apart, in the same functional on a k-mesh, and lined up by the potential at its inner atoms. They are the bulk material's, and lack a thin layer's confinement, though a monolayer's are those of the lone sheet. A crystal's have r²SCAN's shift from spin–orbit coupling, which nothing else has, and a glass's lie in the tails of its bands. Against 10 measured levels of dangling bonds at Si and SiC under SiO₂, HSE06 was 0.58 eV off on average (28% of the gap). That failed our check, as it did no better between like cases than predicting no change. On Si its +1/0 levels were on average 0.31 eV too low (28%), and its 0/−1 levels 0.13 eV too high (12%). On SiC those of a C adatom over a second-layer C, which may not be the measured centre, were 2.01 eV too high (62%). Against 46 measured levels of main-group defects in bulk crystals, placed in the middle of such stacks' channels, HSE06 gave a value for 43, and was 0.13 eV off on average (7% of the gap). That missed our marks, but beat predicting no change between like cases. Against 24 measured levels of transition metals placed likewise, HSE06 was 0.18 eV off on average (13% of the gap). That passed our check. Against 9 measured levels in insulators, which are less surely assigned, HSE06 gave a value for 7, and was 0.54 eV off on average (8% of the insulator's calculated gap), mostly too low. That missed our marks, but beat predicting no change between like cases. Against 36 measured valence offsets at insulators, HSE06 was 0.73 eV off on average (36% of their size), mostly too low. That missed our marks, but beat predicting no change between like cases. HSE06's isotropic hyperfine couplings were a median of 22% from 9 measured ones. That missed our marks, but beat predicting no change between like cases. On SiO₂ on strained Si₀.₇₅Ge₀.₂₅(001): The disorder of so small a cell leaves a built-in field of about 0.5 V/nm in the film, in HSE06, which shifts its levels with depth. The alloy's order has two planes of pure Si and two of half Ge in turn, which a trend with depth will follow. The three planes beside interface 2 have no Ge."], "members": [{"member": "1.6 Å into the Si₀.₇₅Ge₀.₂₅ from interface 2, strained Si₀.₇₅Ge₀.₂₅(001) under SiO₂ (at Si11, which was bonded to four Si)", "HSE06": 0.19, "HISS": 0.3, "TASK": -0.13, "r²SCAN": -0.05}, {"member": "2.0 Å into the Si₀.₇₅Ge₀.₂₅ from interface 2, strained Si₀.₇₅Ge₀.₂₅(001) under SiO₂ (at Si3, which was bonded to two O and two Si)", "note": "In HSE06 these two charges are never the lowest together. In HSE06 these atoms have left their sites in the clean stack, by up to 2.7 Å: in charge +1, 0 and −1, N209 and Si12. The energies and levels of such a charge include that rearrangement. In HSE06's charge −1 the defect's rebonding has left Si19 short of a bond, about 5 Å away and 3.2 Å into the Si₀.₇₅Ge₀.₂₅ from interface 2, strained Si₀.₇₅Ge₀.₂₅(001) under SiO₂. A carrier on such an atom counts as staying at the defect, but the place given and the model of the images don't follow it there. ", "HSE06": -0.07, "HISS": 0.01, "TASK": -0.3, "r²SCAN": -0.26}, {"member": "2.1 Å into the Si₀.₇₅Ge₀.₂₅ from interface 2, strained Si₀.₇₅Ge₀.₂₅(001) under SiO₂ (at Si19, which was bonded to three Si and one Ge)", "note": "A cell of twice the area moves HSE06's energy of charge +1 by +0.17 eV, so the values aren't converged to better than that.", "HSE06": 0.06, "HISS": 0.16}, {"member": "8.6 Å into the Si₀.₇₅Ge₀.₂₅ from interface 2, strained Si₀.₇₅Ge₀.₂₅(001) under SiO₂ (at Si56, which was bonded to three Si and one Ge)", "HSE06": 0.02, "HISS": 0.14, "TASK": -0.24, "r²SCAN": -0.21}]}, {"quantity": "the level 0/−1, in eV over the valence edge of Si₀.₇₅Ge₀.₂₅", "methods_and_checks": ["Plane-wave PAW DFT, with waves that fade out about a cutoff of 510 eV and end at 561, the one k-point (¼, ¼, ¼) and 0.01 eV of Gaussian smearing. The meta-GGA r²SCAN and the screened hybrid HSE06 each relaxed all the atoms, at a fixed lattice. Each cell is a periodic stack of 200 to 350 atoms or so, and a charge's images are corrected for in a model of layered dielectrics. Each charge has the lowest form that a search found near that site with the charge kept at the defect. Where a level lies outside the stack's gap, one of its charges is only metastable, and may lie several eV over a form that gives its carrier to the bands. A layer's band edges are calculated apart, in the same functional on a k-mesh, and lined up by the potential at its inner atoms. They are the bulk material's, and lack a thin layer's confinement, though a monolayer's are those of the lone sheet. A crystal's have r²SCAN's shift from spin–orbit coupling, which nothing else has, and a glass's lie in the tails of its bands. Against 10 measured levels of dangling bonds at Si and SiC under SiO₂, HSE06 was 0.58 eV off on average (28% of the gap). That failed our check, as it did no better between like cases than predicting no change. On Si its +1/0 levels were on average 0.31 eV too low (28%), and its 0/−1 levels 0.13 eV too high (12%). On SiC those of a C adatom over a second-layer C, which may not be the measured centre, were 2.01 eV too high (62%). Against 46 measured levels of main-group defects in bulk crystals, placed in the middle of such stacks' channels, HSE06 gave a value for 43, and was 0.13 eV off on average (7% of the gap). That missed our marks, but beat predicting no change between like cases. Against 24 measured levels of transition metals placed likewise, HSE06 was 0.18 eV off on average (13% of the gap). That passed our check. Against 9 measured levels in insulators, which are less surely assigned, HSE06 gave a value for 7, and was 0.54 eV off on average (8% of the insulator's calculated gap), mostly too low. That missed our marks, but beat predicting no change between like cases. Against 36 measured valence offsets at insulators, HSE06 was 0.73 eV off on average (36% of their size), mostly too low. That missed our marks, but beat predicting no change between like cases. HSE06's isotropic hyperfine couplings were a median of 22% from 9 measured ones. That missed our marks, but beat predicting no change between like cases. On SiO₂ on strained Si₀.₇₅Ge₀.₂₅(001): The disorder of so small a cell leaves a built-in field of about 0.5 V/nm in the film, in HSE06, which shifts its levels with depth. The alloy's order has two planes of pure Si and two of half Ge in turn, which a trend with depth will follow. The three planes beside interface 2 have no Ge."], "members": [{"member": "1.6 Å into the Si₀.₇₅Ge₀.₂₅ from interface 2, strained Si₀.₇₅Ge₀.₂₅(001) under SiO₂ (at Si11, which was bonded to four Si)", "HSE06": 0.77, "HISS": 1.1, "TASK": 0.7, "r²SCAN": 0.58}, {"member": "2.0 Å into the Si₀.₇₅Ge₀.₂₅ from interface 2, strained Si₀.₇₅Ge₀.₂₅(001) under SiO₂ (at Si3, which was bonded to two O and two Si)", "note": "In HSE06 these two charges are never the lowest together. In HSE06 these atoms have left their sites in the clean stack, by up to 2.7 Å: in charge +1, 0 and −1, N209 and Si12. The energies and levels of such a charge include that rearrangement. In HSE06's charge −1 the defect's rebonding has left Si19 short of a bond, about 5 Å away and 3.2 Å into the Si₀.₇₅Ge₀.₂₅ from interface 2, strained Si₀.₇₅Ge₀.₂₅(001) under SiO₂. A carrier on such an atom counts as staying at the defect, but the place given and the model of the images don't follow it there. "}, {"member": "2.1 Å into the Si₀.₇₅Ge₀.₂₅ from interface 2, strained Si₀.₇₅Ge₀.₂₅(001) under SiO₂ (at Si19, which was bonded to three Si and one Ge)", "note": "A cell of twice the area moves HSE06's energy of charge +1 by +0.17 eV, so the values aren't converged to better than that.", "HSE06": 0.56, "HISS": 0.86, "r²SCAN": 0.36}, {"member": "8.6 Å into the Si₀.₇₅Ge₀.₂₅ from interface 2, strained Si₀.₇₅Ge₀.₂₅(001) under SiO₂ (at Si56, which was bonded to three Si and one Ge)", "HSE06": 0.55, "HISS": 0.83, "TASK": 0.43, "r²SCAN": 0.32}]}, {"quantity": "the formation energy of charge +1, in eV, with atoms exchanged with their elements and the Fermi level at the valence edge of Si₀.₇₅Ge₀.₂₅", "methods_and_checks": ["Plane-wave PAW DFT, with waves that fade out about a cutoff of 510 eV and end at 561, the one k-point (¼, ¼, ¼) and 0.01 eV of Gaussian smearing. The meta-GGA r²SCAN and the screened hybrid HSE06 each relaxed all the atoms, at a fixed lattice. Each cell is a periodic stack of 200 to 350 atoms or so, and a charge's images are corrected for in a model of layered dielectrics. Each charge has the lowest form that a search found near that site with the charge kept at the defect. Where a level lies outside the stack's gap, one of its charges is only metastable, and may lie several eV over a form that gives its carrier to the bands. A layer's band edges are calculated apart, in the same functional on a k-mesh, and lined up by the potential at its inner atoms. They are the bulk material's, and lack a thin layer's confinement, though a monolayer's are those of the lone sheet. A crystal's have r²SCAN's shift from spin–orbit coupling, which nothing else has, and a glass's lie in the tails of its bands. Against 10 measured levels of dangling bonds at Si and SiC under SiO₂, HSE06 was 0.58 eV off on average (28% of the gap). That failed our check, as it did no better between like cases than predicting no change. On Si its +1/0 levels were on average 0.31 eV too low (28%), and its 0/−1 levels 0.13 eV too high (12%). On SiC those of a C adatom over a second-layer C, which may not be the measured centre, were 2.01 eV too high (62%). Against 46 measured levels of main-group defects in bulk crystals, placed in the middle of such stacks' channels, HSE06 gave a value for 43, and was 0.13 eV off on average (7% of the gap). That missed our marks, but beat predicting no change between like cases. Against 24 measured levels of transition metals placed likewise, HSE06 was 0.18 eV off on average (13% of the gap). That passed our check. Against 9 measured levels in insulators, which are less surely assigned, HSE06 gave a value for 7, and was 0.54 eV off on average (8% of the insulator's calculated gap), mostly too low. That missed our marks, but beat predicting no change between like cases. Against 36 measured valence offsets at insulators, HSE06 was 0.73 eV off on average (36% of their size), mostly too low. That missed our marks, but beat predicting no change between like cases. HSE06's isotropic hyperfine couplings were a median of 22% from 9 measured ones. That missed our marks, but beat predicting no change between like cases. On SiO₂ on strained Si₀.₇₅Ge₀.₂₅(001): The disorder of so small a cell leaves a built-in field of about 0.5 V/nm in the film, in HSE06, which shifts its levels with depth. The alloy's order has two planes of pure Si and two of half Ge in turn, which a trend with depth will follow. The three planes beside interface 2 have no Ge."], "members": [{"member": "1.6 Å into the Si₀.₇₅Ge₀.₂₅ from interface 2, strained Si₀.₇₅Ge₀.₂₅(001) under SiO₂ (at Si11, which was bonded to four Si)", "HSE06": 0.82, "HISS": 0.76, "r²SCAN": 0.8}, {"member": "2.0 Å into the Si₀.₇₅Ge₀.₂₅ from interface 2, strained Si₀.₇₅Ge₀.₂₅(001) under SiO₂ (at Si3, which was bonded to two O and two Si)", "note": "In HSE06 these atoms have left their sites in the clean stack, by up to 2.7 Å: in charge +1, 0 and −1, N209 and Si12. The energies and levels of such a charge include that rearrangement. In HSE06's charge −1 the defect's rebonding has left Si19 short of a bond, about 5 Å away and 3.2 Å into the Si₀.₇₅Ge₀.₂₅ from interface 2, strained Si₀.₇₅Ge₀.₂₅(001) under SiO₂. A carrier on such an atom counts as staying at the defect, but the place given and the model of the images don't follow it there. ", "HSE06": 3.32, "HISS": 3.5, "r²SCAN": 3.21}, {"member": "2.1 Å into the Si₀.₇₅Ge₀.₂₅ from interface 2, strained Si₀.₇₅Ge₀.₂₅(001) under SiO₂ (at Si19, which was bonded to three Si and one Ge)", "note": "A cell of twice the area moves HSE06's energy of charge +1 by +0.17 eV, so the values aren't converged to better than that.", "HSE06": 1.09, "HISS": 1.13, "r²SCAN": 1.1}, {"member": "8.6 Å into the Si₀.₇₅Ge₀.₂₅ from interface 2, strained Si₀.₇₅Ge₀.₂₅(001) under SiO₂ (at Si56, which was bonded to three Si and one Ge)", "HSE06": 1.43, "HISS": 1.45, "r²SCAN": 1.43}], "agreement": {"margin": 0.05, "all methods": {"on_each_member's_sign": {"agree": 4, "disagree": 0}, "on_each_pair's_order": {"agree": 6, "disagree": 0}}, "HISS against HSE06": {"on_each_member's_sign": {"agree": 4, "disagree": 0}, "on_each_pair's_order": {"agree": 6, "disagree": 0}, "mean_difference": 0.045, "mean_absolute_difference_as_percent_of_the_mean_size": 4.5, "mean_absolute_difference_in_changes_between_members_as_percent_of_their_mean_size": 9.4}, "r²SCAN against HSE06": {"on_each_member's_sign": {"agree": 4, "disagree": 0}, "on_each_pair's_order": {"agree": 6, "disagree": 0}, "mean_difference": -0.03, "mean_absolute_difference_as_percent_of_the_mean_size": 2.1, "mean_absolute_difference_in_changes_between_members_as_percent_of_their_mean_size": 4.8}}}, {"quantity": "the formation energy of charge 0, in eV, with atoms exchanged with their elements", "methods_and_checks": ["Plane-wave PAW DFT, with waves that fade out about a cutoff of 510 eV and end at 561, the one k-point (¼, ¼, ¼) and 0.01 eV of Gaussian smearing. The meta-GGA r²SCAN and the screened hybrid HSE06 each relaxed all the atoms, at a fixed lattice. Each cell is a periodic stack of 200 to 350 atoms or so, and a charge's images are corrected for in a model of layered dielectrics. Each charge has the lowest form that a search found near that site with the charge kept at the defect. Where a level lies outside the stack's gap, one of its charges is only metastable, and may lie several eV over a form that gives its carrier to the bands. A layer's band edges are calculated apart, in the same functional on a k-mesh, and lined up by the potential at its inner atoms. They are the bulk material's, and lack a thin layer's confinement, though a monolayer's are those of the lone sheet. A crystal's have r²SCAN's shift from spin–orbit coupling, which nothing else has, and a glass's lie in the tails of its bands. Against 10 measured levels of dangling bonds at Si and SiC under SiO₂, HSE06 was 0.58 eV off on average (28% of the gap). That failed our check, as it did no better between like cases than predicting no change. On Si its +1/0 levels were on average 0.31 eV too low (28%), and its 0/−1 levels 0.13 eV too high (12%). On SiC those of a C adatom over a second-layer C, which may not be the measured centre, were 2.01 eV too high (62%). Against 46 measured levels of main-group defects in bulk crystals, placed in the middle of such stacks' channels, HSE06 gave a value for 43, and was 0.13 eV off on average (7% of the gap). That missed our marks, but beat predicting no change between like cases. Against 24 measured levels of transition metals placed likewise, HSE06 was 0.18 eV off on average (13% of the gap). That passed our check. Against 9 measured levels in insulators, which are less surely assigned, HSE06 gave a value for 7, and was 0.54 eV off on average (8% of the insulator's calculated gap), mostly too low. That missed our marks, but beat predicting no change between like cases. Against 36 measured valence offsets at insulators, HSE06 was 0.73 eV off on average (36% of their size), mostly too low. That missed our marks, but beat predicting no change between like cases. HSE06's isotropic hyperfine couplings were a median of 22% from 9 measured ones. That missed our marks, but beat predicting no change between like cases. On SiO₂ on strained Si₀.₇₅Ge₀.₂₅(001): The disorder of so small a cell leaves a built-in field of about 0.5 V/nm in the film, in HSE06, which shifts its levels with depth. The alloy's order has two planes of pure Si and two of half Ge in turn, which a trend with depth will follow. The three planes beside interface 2 have no Ge."], "members": [{"member": "1.6 Å into the Si₀.₇₅Ge₀.₂₅ from interface 2, strained Si₀.₇₅Ge₀.₂₅(001) under SiO₂ (at Si11, which was bonded to four Si)", "HSE06": 1.01, "HISS": 1.06, "r²SCAN": 0.75}, {"member": "2.0 Å into the Si₀.₇₅Ge₀.₂₅ from interface 2, strained Si₀.₇₅Ge₀.₂₅(001) under SiO₂ (at Si3, which was bonded to two O and two Si)", "note": "In HSE06 these atoms have left their sites in the clean stack, by up to 2.7 Å: in charge +1, 0 and −1, N209 and Si12. The energies and levels of such a charge include that rearrangement. In HSE06's charge −1 the defect's rebonding has left Si19 short of a bond, about 5 Å away and 3.2 Å into the Si₀.₇₅Ge₀.₂₅ from interface 2, strained Si₀.₇₅Ge₀.₂₅(001) under SiO₂. A carrier on such an atom counts as staying at the defect, but the place given and the model of the images don't follow it there. ", "HSE06": 3.26, "HISS": 3.51, "r²SCAN": 2.94}, {"member": "2.1 Å into the Si₀.₇₅Ge₀.₂₅ from interface 2, strained Si₀.₇₅Ge₀.₂₅(001) under SiO₂ (at Si19, which was bonded to three Si and one Ge)", "note": "A cell of twice the area moves HSE06's energy of charge +1 by +0.17 eV, so the values aren't converged to better than that.", "HSE06": 1.15, "HISS": 1.29, "r²SCAN": 0.96}, {"member": "8.6 Å into the Si₀.₇₅Ge₀.₂₅ from interface 2, strained Si₀.₇₅Ge₀.₂₅(001) under SiO₂ (at Si56, which was bonded to three Si and one Ge)", "HSE06": 1.45, "HISS": 1.59, "r²SCAN": 1.22}], "agreement": {"margin": 0.05, "all methods": {"on_each_member's_sign": {"agree": 4, "disagree": 0}, "on_each_pair's_order": {"agree": 6, "disagree": 0}}, "HISS against HSE06": {"on_each_member's_sign": {"agree": 4, "disagree": 0}, "on_each_pair's_order": {"agree": 6, "disagree": 0}, "mean_difference": 0.145, "mean_absolute_difference_as_percent_of_the_mean_size": 8.4, "mean_absolute_difference_in_changes_between_members_as_percent_of_their_mean_size": 8.5}, "r²SCAN against HSE06": {"on_each_member's_sign": {"agree": 4, "disagree": 0}, "on_each_pair's_order": {"agree": 6, "disagree": 0}, "mean_absolute_difference_as_percent_of_the_mean_size": 14.6, "mean_absolute_difference_in_changes_between_members_as_percent_of_their_mean_size": 6.0}}}, {"quantity": "the formation energy of charge −1, in eV, with atoms exchanged with their elements and the Fermi level at the valence edge of Si₀.₇₅Ge₀.₂₅", "methods_and_checks": ["Plane-wave PAW DFT, with waves that fade out about a cutoff of 510 eV and end at 561, the one k-point (¼, ¼, ¼) and 0.01 eV of Gaussian smearing. The meta-GGA r²SCAN and the screened hybrid HSE06 each relaxed all the atoms, at a fixed lattice. Each cell is a periodic stack of 200 to 350 atoms or so, and a charge's images are corrected for in a model of layered dielectrics. Each charge has the lowest form that a search found near that site with the charge kept at the defect. Where a level lies outside the stack's gap, one of its charges is only metastable, and may lie several eV over a form that gives its carrier to the bands. A layer's band edges are calculated apart, in the same functional on a k-mesh, and lined up by the potential at its inner atoms. They are the bulk material's, and lack a thin layer's confinement, though a monolayer's are those of the lone sheet. A crystal's have r²SCAN's shift from spin–orbit coupling, which nothing else has, and a glass's lie in the tails of its bands. Against 10 measured levels of dangling bonds at Si and SiC under SiO₂, HSE06 was 0.58 eV off on average (28% of the gap). That failed our check, as it did no better between like cases than predicting no change. On Si its +1/0 levels were on average 0.31 eV too low (28%), and its 0/−1 levels 0.13 eV too high (12%). On SiC those of a C adatom over a second-layer C, which may not be the measured centre, were 2.01 eV too high (62%). Against 46 measured levels of main-group defects in bulk crystals, placed in the middle of such stacks' channels, HSE06 gave a value for 43, and was 0.13 eV off on average (7% of the gap). That missed our marks, but beat predicting no change between like cases. Against 24 measured levels of transition metals placed likewise, HSE06 was 0.18 eV off on average (13% of the gap). That passed our check. Against 9 measured levels in insulators, which are less surely assigned, HSE06 gave a value for 7, and was 0.54 eV off on average (8% of the insulator's calculated gap), mostly too low. That missed our marks, but beat predicting no change between like cases. Against 36 measured valence offsets at insulators, HSE06 was 0.73 eV off on average (36% of their size), mostly too low. That missed our marks, but beat predicting no change between like cases. HSE06's isotropic hyperfine couplings were a median of 22% from 9 measured ones. That missed our marks, but beat predicting no change between like cases. On SiO₂ on strained Si₀.₇₅Ge₀.₂₅(001): The disorder of so small a cell leaves a built-in field of about 0.5 V/nm in the film, in HSE06, which shifts its levels with depth. The alloy's order has two planes of pure Si and two of half Ge in turn, which a trend with depth will follow. The three planes beside interface 2 have no Ge."], "members": [{"member": "1.6 Å into the Si₀.₇₅Ge₀.₂₅ from interface 2, strained Si₀.₇₅Ge₀.₂₅(001) under SiO₂ (at Si11, which was bonded to four Si)", "HSE06": 1.78, "HISS": 2.16, "r²SCAN": 1.33}, {"member": "2.0 Å into the Si₀.₇₅Ge₀.₂₅ from interface 2, strained Si₀.₇₅Ge₀.₂₅(001) under SiO₂ (at Si3, which was bonded to two O and two Si)", "note": "In HSE06 these atoms have left their sites in the clean stack, by up to 2.7 Å: in charge +1, 0 and −1, N209 and Si12. The energies and levels of such a charge include that rearrangement. In HSE06's charge −1 the defect's rebonding has left Si19 short of a bond, about 5 Å away and 3.2 Å into the Si₀.₇₅Ge₀.₂₅ from interface 2, strained Si₀.₇₅Ge₀.₂₅(001) under SiO₂. A carrier on such an atom counts as staying at the defect, but the place given and the model of the images don't follow it there. ", "HSE06": 2.8, "HISS": 3.35, "r²SCAN": 2.37}, {"member": "2.1 Å into the Si₀.₇₅Ge₀.₂₅ from interface 2, strained Si₀.₇₅Ge₀.₂₅(001) under SiO₂ (at Si19, which was bonded to three Si and one Ge)", "note": "A cell of twice the area moves HSE06's energy of charge +1 by +0.17 eV, so the values aren't converged to better than that.", "HSE06": 1.71, "HISS": 2.15, "r²SCAN": 1.32}, {"member": "8.6 Å into the Si₀.₇₅Ge₀.₂₅ from interface 2, strained Si₀.₇₅Ge₀.₂₅(001) under SiO₂ (at Si56, which was bonded to three Si and one Ge)", "HSE06": 2.0, "HISS": 2.42, "r²SCAN": 1.55}], "agreement": {"margin": 0.05, "all methods": {"on_each_member's_sign": {"agree": 4, "disagree": 0}, "on_each_pair's_order": {"agree": 5, "disagree": 0, "too_close_to_tell": 1}}, "HISS against HSE06": {"on_each_member's_sign": {"agree": 4, "disagree": 0}, "on_each_pair's_order": {"agree": 5, "disagree": 0, "too_close_to_tell": 1}, "mean_difference": 0.448, "mean_absolute_difference_as_percent_of_the_mean_size": 21.6, "mean_absolute_difference_in_changes_between_members_as_percent_of_their_mean_size": 15.2}, "r²SCAN against HSE06": {"on_each_member's_sign": {"agree": 4, "disagree": 0}, "on_each_pair's_order": {"agree": 5, "disagree": 0, "too_close_to_tell": 1}, "mean_difference": -0.43, "mean_absolute_difference_as_percent_of_the_mean_size": 20.7, "mean_absolute_difference_in_changes_between_members_as_percent_of_their_mean_size": 5.7}}}]}